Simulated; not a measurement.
{"property": "core-level binding energies and their shifts (XPS)", "surface": "Si(100)-(2×1), with one OH and one H on each dimer, and every OH on the same side of the row", "species": "What this step leaves on the surface.", "step": "First ligand exchange, on Si(100)-(2×1), with one OH and one H on each dimer, and every OH on the same side of the row: SiMe₃(NMe₂) binds at O–H and loses NMe₂ as HNMe₂", "equation": "O–H* + SiMe₃(NMe₂) → O–SiMe₃* + HNMe₂", "notation": "A star marks what is bound to the surface. Me is methyl and NMe₂ is dimethylamido.", "molecules": ["SiMe₃(NMe₂), (dimethylamino)trimethylsilane (DMATMS)", "HNMe₂, dimethylamine"], "structure_from": "r²SCAN+rVV10 in our DFT code relaxed it, after a search with a learned potential. In that functional the step's energy is -0.95 eV, where a negative one is downhill. That doesn't show that the step occurs, and the product may have lower forms.", "series": ["Core levels after a step on several surfaces: SiMe₃(NMe₂) binds at X–H and loses NMe₂ as HNMe₂, changing the surface", "Core levels after a step on Si(100)-(2×1), with one OH and one H on each dimer, and every OH on the same side of the row: a precursor of Si binds at O–H and loses NMe₂ as HNMe₂, changing the rest of the precursor"], "slab": "The slab was cut from the bulk crystal, with 7 atomic layers and an H-capped back. The lowest 2 layers and their H are held. The best arrangements from annealing with the learned potential PET-MAD-S were at most 0.01 eV lower in DFT. Here its cell has 57 Si, 4 O, 32 H and 3 C in all, on 1.18 nm², which makes 0.85 of the added species per nm². The clean face is metastable, as a rearranged form of a slab of 84 atoms lies about 0.8 eV lower in r²SCAN+rVV10.", "definition": "A binding energy is the energy that takes one electron out of that atom's core shell, with the other electrons relaxed and the nuclei held, as in the main line of an X-ray photoelectron spectrum (XPS). It counts from the clean face's vacuum level, with the substrate's own lines held where they are on the clean face, as spectra are aligned in practice. A measured spectrum counts from the sample's Fermi level, and so lies several eV lower, so it's the distances between the lines here, the substrate's included, that compare with one. A shift is this line less the other, so that a positive one is a higher binding energy. Its initial-state part is the change in the depth of the shell's Kohn–Sham level without a hole, and its final-state part is the rest, which is negative where the hole is better screened. Satellites, multiplets and vibrations are left out.", "method": "Plane-wave PAW DFT in VASP 6.6.1, in r²SCAN, HSE06 and PBEsol, all on that one structure, with a cutoff of 450 eV, real-space projectors, Gaussian smearing of 0.05 eV, a shifted 2×2 mesh, and the Coulomb kernel cut off across the vacuum. The PAW files are Si_GW, O, H and C. Each energy is the difference of two self-consistent total energies, with and without the hole (ΔSCF). The hole is spherical and has no spin, and the rest of the core is frozen. The runs have no spin. The electron leaves the slab. Our own classical correction turns the thin slab, with a hole in every cell, into a thick solid with one hole. It treats the hole as a charge in a layered dielectric (after Komsa and Pasquarello, Phys. Rev. Lett. 110, 095505, 2013), whose permittivity is the slab's own answer to a field in r²SCAN. With a hole the bands' fillings are held, with few or no empty bands, so VASP's warnings of too few bands and of their order are expected. The energy is minimised until a step gains under 3 meV, or for at most 16 steps (twice, if those still gain over 30), in PBEsol from the ground state's orbitals, and then in each other functional from the last one's. That aims at the state which grows out of the ground state, though where the hole pulls an empty level down, electrons can drift into it. HSE06 took one point of that mesh, plus r²SCAN's change from there to the whole mesh. Charges are Bader's, from critic2, and count the hole's own. They're only a rough guide to a shift, since a hole makes its atom's basin swell, and the border between two atoms of one element moves easily. So a species' gain of Bader electrons overstates what the hole draws from the slab, most of all where its atom is bonded to the surface. A bond here is a distance within about 0.4 Å of the sum of two covalent radii. For H that is 0.3 Å, so a line's fragment may be named without an H that bridges to the surface.", "scale": "The calculation gives only differences, so each functional is made to match one measured line of each element, which no shift depends on: Si 2p3/2 at 107.1 eV in SiH4 gas (our estimate from the 107.3 eV that Ozaki et al., 2016 give for Si 2p, which we take for the doublet's centre); C 1s at 290.84 eV in CH4 gas (as given by Wang and Chong, 2025); O 1s at 539.9 eV in H2O gas (as given by Ozaki et al., 2016).", "known_errors": "Our lab check was on bare and ended faces of Si, Ge, diamond and SiC, small organic molecules on Si and Ge, and bare III–V faces. r²SCAN missed 31 measured shifts between two lines of one element in one sample by 0.12 eV on average, or 25% of their mean size (HSE06 by 0.12 eV and PBEsol by 0.14 eV), and by 0.6 at most, and had the right sign in 24 of the 25 of 0.2 eV or more. It missed 6 distances between lines of unlike elements by 0.17 eV on average, or 0.06% (HSE06 by 0.16 eV and PBEsol by 0.24 eV), and by 0.3 at most. In a change of those from one species or surface to another it missed by 0.23 eV, or 25% of the changes' mean size. That met our own marks. It had no case like this one, with such a species on this sort of substrate, so these values' errors may be larger. On the molecules by which we chose the PAW files, r²SCAN's shifts differed on average from those of all-electron PySCF, whose whole core relaxes, by 0.18 eV for Si (7%; 6 molecules; 0.11 eV in the final-state part alone), 0.05 eV for C (1%; 10 molecules; 0.03 eV in the final-state part alone) and 0.03 eV for O (2%; 8 molecules; 0.05 eV in the final-state part alone). In tests on a few insulators and semiconductors, a line moved by 0.03 eV on average and 0.16 at most with the holes twice as far apart, at the same coverage (21 holes, in PBEsol); by 0.03 eV on average and 0.10 at most with a thicker slab (9 holes, in PBEsol); by 0.01 eV on average and 0.08 at most with a finer k-mesh (15 holes, in PBEsol); by 0.03 eV on average and 0.13 at most with a cutoff of 600 eV and exact projectors (9 holes, in r²SCAN). No shift of a surface species from a free molecule was checked against measurements, and such a one also has the error of the face's vacuum level. The lines are for this coverage, and include the field of the species in the other cells. In three PBEsol tests outside metals, a quarter of the coverage moved a line by 0.14 to 0.37 eV, or 14 to 27% of the species' change to the vacuum level. A line also depends on its structure: bonds 0.02 Å shorter moved one molecule's Hf 4f by 0.22 eV.", "substrate": {"about": "Its own lines are of a hole on one atom near the clean slab's middle, which is only 6 Å under its outermost atoms, moved by their initial-state shifts to the mean of that element's atoms there.", "binding_energy_eV": {"Si 2p3/2": {"r²SCAN": 103.57, "HSE06": 103.68, "PBEsol": 103.71}}, "standard_deviation_of_those_atoms'_levels_in_r²SCAN_eV": {"Si": 0.15}, "electronic_permittivity_in_the_slab's_middle_in_r²SCAN": 11.2, "change_of_the_vacuum_level_from_the_clean_face's_in_r²SCAN_eV": -0.13}, "lines": [{"line": "Si 2p3/2", "atom": "Si1", "which_is": "Si in C3H9Si, bonded to 3 C, and to O of the surface", "atoms_like_it_with_itself": 1, "bond_lengths_ang": {"C": [1.86, 1.86, 1.86], "surface O": [1.66]}, "height_over_the_clean_face's_outermost_heavy_atom_ang": 1.5, "binding_energy_eV": {"r²SCAN": 105.36, "HSE06": 105.38, "PBEsol": 105.3}, "shifts": [{"from": "the substrate's own line", "eV": {"r²SCAN": 1.79, "HSE06": 1.7, "PBEsol": 1.59}, "initial-state_part_in_r²SCAN_eV": -0.11, "final-state_part_in_r²SCAN_eV": 1.9}, {"from": "free SiMe3(NMe2)'s Si bonded to N and 3 C", "eV": {"r²SCAN": -0.5, "HSE06": -0.5, "PBEsol": -0.56}, "initial-state_part_in_r²SCAN_eV": 0.61, "final-state_part_in_r²SCAN_eV": -1.11}], "in_r²SCAN": {"bader_charge_without_and_with_the_hole_e": [2.91, 2.24], "species'_gain_of_bader_electrons_with_the_hole": 0.22, "correction_for_the_hole's_images_already_included_eV": 3.12}}, {"line": "C 1s", "atom": "C2", "which_is": "C in C3H9Si, bonded to 3 H and Si", "atoms_like_it_with_itself": 3, "bond_lengths_ang": {"H": [1.09, 1.09, 1.09], "Si": [1.86]}, "height_over_the_clean_face's_outermost_heavy_atom_ang": 2.0, "binding_energy_eV": {"r²SCAN": 288.6, "HSE06": 288.63, "PBEsol": 288.61}, "shifts": [{"from": "free SiMe3(NMe2)'s C bonded to 3 H and Si", "eV": {"r²SCAN": -1.08, "HSE06": -1.06, "PBEsol": -1.13}, "initial-state_part_in_r²SCAN_eV": 0.12, "final-state_part_in_r²SCAN_eV": -1.2}], "in_r²SCAN": {"bader_charge_without_and_with_the_hole_e": [-0.75, -1.39], "species'_gain_of_bader_electrons_with_the_hole": 0.08, "range_of_the_like_atoms'_initial-state_shifts_from_this_one_eV": [-0.11, 0.18], "correction_for_the_hole's_images_already_included_eV": 3.19}}, {"line": "O 1s", "atom": "O3", "which_is": "surface O bonded to Si, and to Si of the species", "atoms_like_it_with_itself": 1, "bond_lengths_ang": {"Si": [1.64], "species Si": [1.66]}, "height_over_the_clean_face's_outermost_heavy_atom_ang": 0.0, "binding_energy_eV": {"r²SCAN": 535.75, "HSE06": 535.69, "PBEsol": 535.77}, "in_r²SCAN": {"bader_charge_without_and_with_the_hole_e": [-1.66, -0.97], "correction_for_the_hole's_images_already_included_eV": 2.81}}], "agreement_of_the_functionals": {"shifts_whose_sign_they_agree_on": 3, "shifts_whose_sign_they_disagree_on": 0, "their_mean_span": "0.11 eV, or 10% of the shifts' mean size"}, "clean_face's_top_atoms'_binding_energies_in_r²SCAN_eV": ["O bonded to H and Si, 0.0 Å deep: 536.60", "Si bonded to O and 3 Si, 1.5 Å deep: 104.55", "Si bonded to H and 3 Si, 1.5 Å deep: 103.77", "Si bonded to 4 Si, 2.8 Å deep: 103.48"], "structure": {"about": "In Å, with z along the outward normal. The atoms with lines are numbered, and the rest of the species and the slab's nearest atoms follow.", "cell_ang": [[10.872, 0.0, 0.0], [0.0, 10.872, 0.0], [0.0, 0.0, 25.0]], "atoms": ["Si1 0.00 0.00 0.00", "C2 1.77 -0.37 0.45", "O3 -0.31 -0.61 -1.51", "C -1.19 -0.89 1.13", "H -1.01 -1.97 1.12", "H -1.09 -0.55 2.16", "H -2.22 -0.71 0.82", "H 2.00 0.03 1.44", "H 2.46 0.09 -0.26", "H 1.96 -1.45 0.47", "C -0.33 1.83 -0.01", "H 0.31 2.34 -0.73", "H -0.13 2.26 0.97", "H -1.38 2.04 -0.25", "Si 0.27 -0.88 -3.02", "H -3.11 2.52 -1.65", "O 2.68 2.44 -1.51", "H -2.32 -2.45 -1.08", "H 2.37 -2.95 -1.65", "H 5.11 -0.18 -1.65", "H 3.24 3.15 -1.18", "H -0.34 5.25 -1.64", "Si -1.49 -1.78 -4.31", "Si 3.05 1.91 -3.04", "Si 2.01 -2.56 -3.05", "O -2.88 -3.10 -1.51", "Si 1.22 0.96 -4.20", "Si -3.44 2.89 -3.06"]}, "run_times": ["the ground state of a slab in VASP, in PBEsol and then r²SCAN, with its answer to a field (96 atoms): 752 s on 16 vCPUs (AMD EPYC).", "the ground state of a slab in VASP, in PBEsol and then r²SCAN and then HSE06 (96 atoms): 773 s on 16 vCPUs (AMD EPYC).", "a core hole of a slab in VASP, in PBEsol and then r²SCAN, 3 runs (96 atoms): 205 to 451 s each on 16 vCPUs (AMD EPYC).", "a core hole of a slab in VASP, in PBEsol and then r²SCAN and then HSE06, 3 runs (96 atoms): 370 to 590 s each on 16 vCPUs (AMD EPYC, Intel Xeon)."]}